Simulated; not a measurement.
{"fragment": "SiBr3I", "formula": "SiBr3I", "face": "Mo₅Si₃(110)", "about": "Part of a network of reactions for the thermal atomic layer deposition of Mo5Si3 on itself. The slab was cut from the crystal at rev-vdW-DF2's lattice (a = 9.661, c = 4.905 Å), and is 6.8 Å thick, with its lowest 39% of atoms held and Si outermost. In rev-vdW-DF2 it had the lowest surface energy of 18 endings of 3 low-index faces that aren't polar, each in its smallest cell, at chemical potentials midway between those of the film's equilibria with its two neighbouring solids. In rev-vdW-DF2's tests of this slab with Cl, CO and an adatom, a finer k-mesh than the energies' moved an energy of adsorption by up to 0.01 eV (0.7%), a wider cell (where the site was the same) by 0.010 eV (0.5%), and more held layers by 0.11 eV (5.8%), where the percentages are of those energies' mean size.", "method": "Plane-wave PAW DFT. rev-vdW-DF2 made the structures and vibrations, from starts that learned potentials proposed, and r²SCAN+rVV10, optB88-vdW and RPBE are single points on those structures. optB88-vdW is close kin to rev-vdW-DF2, so their agreement shows little, and RPBE has no dispersion, so it binds large fragments too weakly. A star marks what is adsorbed. Each fragment is alone in its cell on a clean face, where a film that grows is crowded and rough. Energies are electronic, with no zero-point energy unless they say so. The slab is Mo30Si24, with its lowest 21 atoms held, in a cell of 1.01 nm² by 25 Å, with a dipole correction. Its k-mesh is 2×2 shifted for structures and 3×3 for energies, which are extrapolated from a Gaussian smearing of 0.2 eV. Each energy had a search for lower electronic states. rev-vdW-DF2's also tested for a magnet, and the other methods have spin only where it found one. Free molecules and solids were relaxed in rev-vdW-DF2 too, in cells and meshes of their own, and each method has one cutoff for them and the slab. Atoms count as bonded within 1.22 times the sum of their covalent radii plus 0.1 Å, and hollows of different stacking aren't told apart. Wavenumbers are with the slab held still, so by the reduced mass the stretch of a bond to one of its atoms is too low, by up to about half where that atom is much the lighter.", "search": "The learned potential PET-MAD relaxed 112 starts, which were made by bringing the free molecule down onto the face, so a form that lies behind a barrier isn't among them. It then tried 96 changes to the lowest. Another learned potential relaxed 144 more starts. DFT relaxed 5 of the proposed structures.", "known_errors": ["Against 9 binding energies of H, O and small molecules on Ru, Rh and Ir, derived from measurements, the mean absolute error was 0.33 eV (29% of the mean size) in rev-vdW-DF2, 0.49 (43%) in r²SCAN+rVV10, 0.33 (29%) in optB88-vdW and 0.29 (25%) in RPBE. In rev-vdW-DF2, all of them were too strong. RPBE's error is mostly that of NH₃ and two alkanes, which it binds too weakly or not at all. In rev-vdW-DF2, 7 differences between them of over 0.2 eV (0.61 on average) were 25% off, and 100% had the right sign. So rev-vdW-DF2 missed our pass mark (0.2 eV and 25%, with differences under 50% off and 85% right in sign). Trends between faces are barely tested. No measured case had a halogen, a precursor or a large ligand, or was on Mo or a compound.", "A random 75 early fragments were searched again, about three times as hard and from another seed. In rev-vdW-DF2 that found a state over 0.1 eV lower (3% of a mean formation energy) in 6 of them, by at most 0.8 eV. The larger ones among them had had about 50 to 65 starts on PET-MAD, where later ones have 112."], "adsorption_energy_eV": {"reaction": "SiBr3I(g) → SiBr3I*", "rev-vdW-DF2": -0.79, "r²SCAN+rVV10": -0.77, "optB88-vdW": -0.85, "RPBE": 0.34, "range": "1.19 eV, 173% of their mean size (0.08 eV without RPBE)", "signs": "differ, but only by RPBE's"}, "formation_energy_eV": {"reaction": "3 HBr(g) + SiH4(g) + HI(g) → SiBr3I* + 4 H2(g)", "rev-vdW-DF2": -3.69, "r²SCAN+rVV10": -3.79, "optB88-vdW": -3.84, "RPBE": -2.21, "range": "1.63 eV, 48% of their mean size (0.15 eV without RPBE)", "signs": "agree"}, "desorption": {"about": "Whole, by detailed balance with an ideal gas, assuming that every collision sticks with no barrier, on 15 sites a nm². It may react sooner. The adsorbate's atoms vibrate harmonically on a rigid slab, with imaginary modes and those under 50 cm⁻¹ raised to that, which understates the entropy of what is loosely bound.", "°C": [200, 300, 400], "rev-vdW-DF2_zero_point_change_on_adsorbing_eV": 0.01, "free_energy_of_adsorption_at_10_Pa_eV": {"rev-vdW-DF2": [0.54, 0.8, 1.06], "r²SCAN+rVV10": [0.56, 0.82, 1.08], "optB88-vdW": [0.47, 0.74, 1.0]}, "log10_rate_constant_per_s": {"rev-vdW-DF2": [9.3, 10.6, 11.5], "r²SCAN+rVV10": [9.6, 10.8, 11.6], "optB88-vdW": [8.7, 10.0, 11.0], "range": [0.9, 0.8, 0.6]}, "unbound_at_this_structure_or_too_weakly_bound_for_a_rate_in": ["RPBE"]}, "in_rev-vdW-DF2": {"bonded": "I to 2 Mo", "bonds_to_the_slab_Å": {"I5–Mo(s)": [2.81, 2.85]}, "own_bonds_Å": {"Br1–Si2": 2.23, "Si2–Br3": 2.23, "Si2–Br4": 2.23, "Si2–I5": 2.67}, "bader_charge_e": -0.12, "bader_charges_e": {"Br1": -0.61, "Si2": 1.94, "Br3": -0.62, "Br4": -0.61, "I5": -0.22}, "work_function_eV": {"clean": 4.92, "with_it": 4.48}, "d_band_centre_of_the_bonded_atoms_when_clean_eV": -0.32, "largest_move_of_a_slab_atom_Å": 0.13, "wavenumbers_cm-1": "7 13 19 35 42 43 79 86 96 100 115 160 346 441 448", "poses_and_their_eV_above_it_on_the_structures_mesh": [["I to 2 Mo", 0.0], ["Br to 2 Mo", 0.28]], "structure_Å": "Br1 0.00 0.00 5.13; Si2 1.26 0.53 3.36; Br3 2.27 -1.26 2.51; Br4 2.75 2.10 3.90; I5 -0.36 1.60 1.53; Mo(s) 0.91 2.26 -0.89; Mo(s) -0.96 0.24 -0.90"}, "run_times": ["a search for a fragment's poses with the learned potential PET-MAD (59 atoms): 444 s on 16 vCPUs (AMD EPYC).", "relaxations with a learned potential, and not DFT (59 atoms): 22 s on one shared H100.", "rev-vdW-DF2 relaxation of a slab, 6 runs (54 to 59 atoms): 20 to 245 s each on 16 vCPUs (AMD EPYC, Intel Xeon).", "rev-vdW-DF2 single point on a slab, with a search for lower electronic states, 3 runs (54 to 59 atoms): 17 to 176 s each on 16 vCPUs (AMD EPYC, Intel Xeon).", "r²SCAN+rVV10 single point on a slab, with a search for lower electronic states, 2 runs (54 to 59 atoms): 51 to 89 s each on 16 vCPUs (AMD EPYC).", "optB88-vdW single point on a slab, with a search for lower electronic states, 2 runs (54 to 59 atoms): 32 to 41 s each on 16 vCPUs (AMD EPYC, Intel Xeon).", "RPBE single point on a slab, with a search for lower electronic states, 2 runs (54 to 59 atoms): 24 to 41 s each on 16 vCPUs (AMD EPYC, Intel Xeon).", "rev-vdW-DF2 force constants of an adsorbate by finite differences in the DFT code (59 atoms): 296 s on 16 vCPUs (Intel Xeon)."]}